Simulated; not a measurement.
{"formula": "PdPt3Ge2", "space_group": "Pmc2_1", "property": "relaxed structure and formation energy", "method": {"name": "r²SCAN", "program": "our DFT code", "known_error": "On alloys and other crystals with few anions or none in our tests, it missed measured formation enthalpies by 0.05 eV per atom and volumes by 1.5% on average. Its competing phases and elements may have used any of our builds. Put on one zero, their energies agreed within 0.13 meV per atom in nine of ten, but about one magnetic run in fifty ended in another state."}, "notes": ["A learned potential took the relaxation's first steps, and DFT finished it. No distortion of lower symmetry was looked for, except any that an order of spins or orbitals brings, so the crystal may be unstable against one.", "The values with spin–orbit coupling rest on a further run, with no atom moved. All the others leave it out. In our tests on six compounds, our DFT code and VASP differed by 0.01 eV per atom on average in the coupling's effect on the formation energy.", "The hull is built from a list of measured and predicted phases of these elements, in the same method. Most of those were relaxed by a learned potential and then loosely by DFT, which in a few left the potential's cell as it was.", "In our tests the cohesive energies of 22 transition metals missed by 0.4 eV per atom on average, and a compound carries its elements' errors in proportion.", "The states at the Fermi level are averaged over about 0.1 eV.", "A label such as Pt1 counts that element's sites, in the structure's order.", "The formation energy is relative to fcc Pd (ferromagnetic in r²SCAN, unlike the real metal; the moments lower that metal by about 10 meV per Pd atom), fcc Pt and diamond Ge.", "Our list of phases has no other structure of this formula, so none was compared."], "structure": {"cell": {"a": 3.736, "b": 7.592, "c": 6.576}, "sites": [["Pd", "2a", 0, 0.0853, 0], ["Pt", "2a", 0, 0.3345, 0.4077], ["Pt", "2b", 0.5, 0.17, 0.6715], ["Pt", "2b", 0.5, 0.3925, 0.0703], ["Ge", "2a", 0, 0.3663, 0.7918], ["Ge", "2b", 0.5, 0.1297, 0.2937]], "relaxed_in": "r²SCAN", "before_relaxation": {"source": "a calculated one from the Alexandria database", "space_group": "Pmc2_1", "cell": {"a": 3.781, "b": 7.677, "c": 6.583}, "sites": [["Pd", "2a", 0, 0.0851, 0], ["Pt", "2a", 0, 0.3332, 0.4062], ["Pt", "2b", 0.5, 0.1709, 0.6715], ["Pt", "2b", 0.5, 0.3966, 0.0714], ["Ge", "2a", 0, 0.3668, 0.7925], ["Ge", "2b", 0.5, 0.1294, 0.291]]}}, "values": {"formation_energy_eV_per_atom": -0.428, "energy_above_hull_meV_per_atom": 35, "cohesive_energy_eV_per_atom": 5.24, "band_gap_eV": 0.0, "states_at_fermi_level_per_eV_per_atom": 0.17, "unenhanced_sommerfeld_coefficient_mJ_per_K2_per_mol_of_atoms": 0.4, "density_g_per_cm3": 14.9, "volume_Å3_per_atom": 15.54, "magnetic_order": "none", "formation_energy_with_spin_orbit_eV_per_atom": -0.39, "band_gap_with_spin_orbit_eV": 0.0, "states_at_fermi_level_with_spin_orbit_per_eV_per_atom": 0.17, "dimensions_of_bonding": 3, "is_polar": true, "nearest_neighbours_Å": {"Pt–Ge": 2.4, "Pd–Ge": 2.53}, "neighbours": {"Pd": "5 Ge (1 at 2.53, 2 at 2.71 and 2 at 2.83 Å) and 6 Pt (2 at 2.92, 2 at 2.93 and 2 at 3.02 Å)", "Pt1": "4 Ge (1 at 2.40 and 3 at 2.54 Å) and 6 Pt (2 at 2.84, 2 at 2.93 and 2 at 2.99 Å)", "Pt2": "4 Ge (1 at 2.41, 1 at 2.50 and 2 at 2.52 Å), 3 Pt (2 at 2.84 and 1 at 3.12 Å) and 4 Pd (2 at 2.92 and 2 at 2.93 Å)", "Pt3": "5 Ge (1 at 2.48, 2 at 2.62 and 2 at 2.99 Å), 5 Pt (2 at 2.93, 2 at 2.99 and 1 at 3.12 Å) and 2 Pd at 3.02 Å", "Ge1": "8 Pt (6 at 2.40 to 2.62 and 2 at 2.99 Å) and 1 Pd at 2.53 Å", "Ge2": "5 Pt at 2.41 to 2.54 Å and 4 Pd (2 at 2.71 and 2 at 2.83 Å)"}, "shortest_distances_of_other_pairs_Å": {"Pd–Pd": 3.53, "Ge–Ge": 3.74}, "lowest_mixture_of_other_formulas": [{"formula": "Pt2Ge", "space_group": "I4/mmm", "share_of_atoms": 0.5, "formation_energy_eV_per_atom": -0.428, "structure_is_by_analogy": true}, {"formula": "PdPtGe", "space_group": "P-62m", "share_of_atoms": 0.5, "formation_energy_eV_per_atom": -0.497, "structure_is_from": "Alexandria"}], "energy_above_that_mixture_meV_per_atom": 35}, "notes_on_the_results": {"notes": ["The relaxed crystal is itself among the listed phases, one from Alexandria.", "No lower state came from starting with parallel spins.", "Its electrons could fill whole bands, but these overlap the next by at least 0.92 eV."]}, "run_times": {"relaxation_and_ground_state": ["The learned potential PET-MAD, first guess at the structure, which DFT may not use (12 atoms): 14 s on 4 vCPUs (AMD EPYC).", "Our DFT code, r²SCAN single point, 5 runs (12 atoms): from 17 s (54 k-points, spin-polarised) to 57 s (480 k-points) on 4 vCPUs, summing to 2.7 min.", "Our DFT code, r²SCAN relaxation (12 atoms, 200 k-points, 6 steps): 19 s on 16 vCPUs (AMD EPYC).", "Our DFT code, r²SCAN single point with band energies (12 atoms, 270 k-points, bands at 226 k-points): 30 s on 16 vCPUs (AMD EPYC).", "Our DFT code, r²SCAN single point with density of states (12 atoms, 108 k-points, 864-point k-mesh for the density of states): 15 s on 16 vCPUs (AMD EPYC).", "Our DFT code, r²SCAN+SOC single point with density of states (12 atoms, 108 k-points, 864-point k-mesh for the density of states): 38 s on 16 vCPUs (AMD EPYC).", "Together these used 39 vCPU-minutes."]}}